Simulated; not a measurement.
{"formula": "Sc2HfZn3", "space_group": "P-3m1", "property": "magnetic ground state among collinear orders", "method": {"name": "r²SCAN", "program": "dft", "known_error": "On metals with no moment on V to Ni or in an f shell in our tests, it told rightly whether a magnet has a net moment or is an antiferromagnet in 4 of 7, gave moments to 7 of 18 that have no magnetic order, and made weak magnets' moments several times too large. Its competing phases and elements may have used any of our builds. Put on one zero, their energies agreed within 0.13 meV per atom in nine of ten, but about one magnetic run in fifty ended in another state."}, "notes": ["The moments are spins alone, and a site's is that within a sphere whose radius is about 0.4 of its atom's shortest bond.", "The values with spin–orbit coupling rest on a further run, with no atom moved and the spins started along c. All the others leave it out."], "caution": "Some of these results are doubtful; see the notes after them.", "structure": {"cell": {"a": 4.68, "c": 5.741}, "sites": [["Sc", "2d", "1/3", "2/3", 0.3311], ["Hf", "1a", 0, 0, 0], ["Zn", "1b", 0, 0, 0.5], ["Zn", "2d", "1/3", "2/3", 0.833]], "relaxed_in": "r²SCAN", "starting_structure": "a calculated one from the Alexandria database"}, "values": {"magnetic_order": "antiferromagnetic", "kind_of_order_is_decided_in_this_method": false, "net_moment_μB_per_formula_unit": 0.0, "site_moments_μB": {"Sc": [0.09, -0.09], "Hf": [0.16, -0.16]}, "with_spin_orbit": {"sizes_of_spin_moments_μB": {"Hf": 0.19}}, "without_it_on_the_same_k_points": {"sizes_of_spin_moments_μB": {"Hf": 0.2}}, "list_of_orders": [{"order": "the ground state's order (spins opposed in 2/3 of the Hf–Hf pairs at 4.68 Å)", "energy_meV_per_magnetic_atom": -2.3}, {"order": "no moments", "energy_meV_per_magnetic_atom": 0}]}, "ground_state": {"method": "r²SCAN", "program": "dft", "energy_above_hull_meV_per_atom": 27}, "notes_on_the_results": {"notes": ["By their coarse meshes of k-points, the list's energies can be several meV off.", "The magnetic order is undecided, since the lowest states are too close to rank with confidence. One of them has a net moment of 0.3 μB per formula unit, and the values are for another. Spins are opposed in 1/3 of the Hf–Sc pairs at 3.30 Å and in 1/3 of the Sc–Sc pairs at 3.33 Å. The spins form alternating (011) layers, 3.3 Å apart. Only some starts reach its moments, and DFT often gives such a metal moments that the real one lacks, so this one's may not be real.", "This is the lowest state found from six collinear starts. The list's distances and energies, per Sc or Hf atom, are from rougher runs with fewer k-points, on the structure relaxed from parallel spins. With the two compared states relaxed and with the full k-points, this state lies 2.2 meV per Sc or Hf atom below the state without moments.", "In its magnetic order, a distortion strains the crystal by up to 0.5%, which is averaged out in the structure that is given."]}}